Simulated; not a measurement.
{"formula": "BaMnCuAs2", "space_group": "I-4m2", "property": "electric field gradients and quadrupole couplings", "method": {"name": "r²SCAN", "program": "dft", "known_error": "In our tests on 74 crystals, none a known magnet or with a U, 83 quadrupole couplings lay typically 10% from the measured ones, but small ones can be far off, and in four salts with nearly degenerate d orbitals Fe's Mössbauer splittings were mostly 1.6 to 3 times too large."}, "notes": ["The gradients are for atoms at rest. Vzz is the tensor's principal value of largest size. A coupling is the size of eQVzz/h, for the isotope's tabulated quadrupole moment Q (Stone, IAEA, INDC(NDS)-0833, 2021).", "The gradients are those of the magnetic state, whose order, uneven filling of the orbitals or slight distortion can give a site a gradient or an asymmetry that the structure's symmetry forbids. Where it makes a site's atoms differ, the largest is given. An NQR line leaves out the hyperfine field of that order, which would split it.", "The remaining notes are on the crystal's structure and ground state.", "r²SCAN can give a metal moments that are too large, or that the real one lacks, and can choose the wrong order."], "caution": "Some of these results are doubtful; see the notes after them.", "values": {"sites": {"Ba": {"Vzz_1e21_V_per_m2": -1.66, "asymmetry": 0.0, "isotope": "137Ba", "quadrupole_coupling_size_MHz": 9.48, "highest_NQR_line_MHz": 4.74}, "Mn": {"Vzz_1e21_V_per_m2": 2.04, "asymmetry": 0.0, "isotope": "55Mn", "quadrupole_coupling_size_MHz": 16.3, "highest_NQR_line_MHz": 4.88}, "Cu": {"Vzz_1e21_V_per_m2": 1.29, "asymmetry": 0.0, "Vzz_axis": "along c", "isotope": "63Cu", "quadrupole_coupling_size_MHz": 6.86, "highest_NQR_line_MHz": 3.43}, "As": {"Vzz_1e21_V_per_m2": -4.19, "asymmetry": 0.43, "isotope": "75As", "quadrupole_coupling_size_MHz": 31.5, "highest_NQR_line_MHz": 16.2}}}, "structure": {"cell": {"a": 4.141, "c": 12.908}, "sites": [["Ba", "2a", 0, 0, 0], ["Mn", "2c", 0, 0.5, 0.25], ["Cu", "2d", 0, 0.5, 0.75], ["As", "4e", 0, 0, 0.3575]], "relaxed_in": "r²SCAN", "starting_structure": "a calculated one from the Alexandria database"}, "ground_state": {"method": "r²SCAN", "program": "dft", "energy_above_hull_meV_per_atom": 4, "magnetic_order": "ferromagnetic"}, "notes_on_the_results": {"notes": ["By Löwdin's projections, Cu's d orbitals hold 9.73 electrons, and dxy + dx²−y² − (dxz + dyz)/2 − dz² is −0.01, with z along the axis of Vzz. These counts move charge from anions to cations, so they compare only between sites with like neighbours, and to about 0.03 electron. A positive imbalance makes Vzz more positive, but uneven p orbitals, which aren't counted, often outweigh it.", "At Ba, Mn and As, a coarser mesh of k-points may change the gradient by up to a quarter, or by 0.04 × 10²¹ V/m² where it is small."]}, "run_times": {"this_property": ["r²SCAN single point with electric field gradients (5 atoms, 4,000 k-points, spin-polarised): 78 s on 16 vCPUs (AMD EPYC).", "r²SCAN single point with electric field gradients (5 atoms, 1,728 k-points, spin-polarised): 1.9 min on 4 vCPUs (AMD EPYC).", "r²SCAN single point (5 atoms, 800 k-points, spin-polarised): 69 s on 4 vCPUs (AMD EPYC).", "Together these used 33 vCPU-minutes."]}}